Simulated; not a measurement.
{"formula": "Sr3In5", "space_group": "Cmcm", "property": "electron–phonon coupling and superconductivity", "method": {"name": "Harmonic phonons and their coupling to the electrons by linear response in r²SCAN, without spin–orbit coupling, and then the isotropic Eliashberg equations, with an assumed μ* of 0.13, the conventional value (arXiv:cond-mat/9604124), which we take at the phonons' root mean square energy", "program": "dft", "known_error": "In our tests on 39 superconductors it gave 0.3 to 5.5 times the measured transition temperature, and typically 1.3 times, on 20 its λ was typically 1.5 times the value inferred from experiment, and a few metals that hardly superconduct, or don't, got transitions of up to 12 K."}, "notes": ["The mesh of phonons stands for a supercell 12 Å wide. The electrons' smearing of 0.4 eV, with which the phonons were calculated, can hide a weak charge-density wave. For the sums over the Fermi surface, the phonons and their coupling were interpolated onto a much denser mesh.", "A transition temperature of zero means that none was found down to 0.1 K."], "caution": "Some of these results are doubtful; see the notes after them.", "values": {"electron_phonon_coupling_lambda": 0.23, "lambda_by_the_element_that_moves": {"Sr": 0.09, "In": 0.15}, "three_lowest_branches_share_of_lambda_percent": 9, "most_strongly_coupled_share_of_the_zone_that_gives_half_of_lambda_percent": 35, "superconducting_temperature_K": 0.0, "superconducting_temperature_at_other_mu_star_K": {"0.10": 0, "0.16": 0}, "superconducting_temperature_anisotropic_K": 0.0, "sommerfeld_coefficient_with_phonon_enhancement_mJ_per_K2_per_mol_of_formula_units": 6.7, "states_of_both_spins_at_fermi_level_per_eV_per_atom": 0.29, "plasma_energy_eV": 2.6, "root_mean_square_fermi_speed_1e6_m_per_s": 0.52, "coupling_weighted_logarithmic_mean_phonon_energy_meV": 10, "coupling_weighted_root_mean_square_phonon_energy_meV": 12, "lambda_times_mean_square_phonon_energy_meV2": 31, "phonon_energy_below_which_half_of_lambda_lies_meV": 11, "highest_phonon_energy_meV": 19}, "structure": {"cell": {"a": 4.981, "b": 12.007, "c": 16.772}, "sites": [["Sr", "4c", 0, 0.1347, 0.25], ["Sr", "8f", 0, 0.412, 0.1091], ["In", "4c", 0, 0.8443, 0.25], ["In", "8f", 0, 0.1162, 0.0333], ["In", "8f", 0, 0.2914, 0.6013]], "relaxed_in": "r²SCAN", "starting_structure": "a calculated one from the Materials Cloud three-dimensional crystals database, as copied in the data set Massive Atomic Diversity"}, "ground_state": {"method": "r²SCAN", "program": "dft", "energy_above_hull_meV_per_atom": 3, "magnetic_order": "none"}, "notes_on_the_results": {"notes": ["With an eighth of the points on the mesh for the Fermi surface, λ comes out 1% lower. The full mesh's density of states is within 3% of the converged one. The phonons' own mesh wasn't refined. The phonons were calculated directly at none of the wavevectors that would double the primitive cell, so an instability there could be missed."]}, "run_times": {"this_property": ["r²SCAN single point (16 atoms, 24 k-points): 9 s on 4 vCPUs (Intel Xeon).", "r²SCAN single point (16 atoms, 160 k-points): 14 s on 16 vCPUs (Intel Xeon).", "r²SCAN relaxation (16 atoms, 96 k-points, 2 steps): 10 s on 16 vCPUs (Intel Xeon).", "r²SCAN DFPT electron–phonon coupling with its ground state, Boltzmann resistivity and Eliashberg equations (16 atoms, 135 k-points, 5-point q-mesh, 2,560-point fine k- and q-mesh): 3.9 h on 60 vCPUs (Intel Xeon).", "Together these used 234 vCPU-hours."]}}